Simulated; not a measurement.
{"formula": "Pd9Al2Bi", "space_group": "P4/mmm", "property": "relaxed structure and formation energy", "method": {"name": "r²SCAN", "program": "our DFT code", "known_error": "On alloys and other crystals with few anions or none in our tests, it missed measured formation enthalpies by 0.05 eV per atom and volumes by 1.5% on average. Its competing phases and elements may have used any of our builds. Put on one zero, their energies agreed within 0.13 meV per atom in nine of ten, but about one magnetic run in fifty ended in another state."}, "notes": ["A learned potential took the relaxation's first steps, and DFT finished it. No distortion of lower symmetry was looked for, except any that an order of spins or orbitals brings, so the crystal may be unstable against one.", "The values with spin–orbit coupling rest on a further run, with no atom moved. All the others leave it out. In our tests on six compounds, our DFT code and VASP differed by 0.01 eV per atom on average in the coupling's effect on the formation energy.", "The hull is built from a list of measured and predicted phases of these elements, in the same method. Most of those were relaxed by a learned potential and then loosely by DFT, which in a few left the potential's cell as it was.", "In our tests the cohesive energies of 22 transition metals missed by 0.4 eV per atom on average, and a compound carries its elements' errors in proportion.", "Without spin–orbit coupling, which lowers free atoms of Tl, Pb, Bi and Po, the cohesive energy is too high.", "The states at the Fermi level are averaged over about 0.1 eV.", "A label such as Pd1 counts that element's sites, in the structure's order.", "The formation energy is relative to fcc Pd (ferromagnetic in r²SCAN, unlike the real metal; the moments lower that metal by about 10 meV per Pd atom), fcc Al and rhombohedral Bi.", "Our list of phases has no other structure of this formula, so none was compared."], "values": {"formation_energy_eV_per_atom": -0.49, "energy_above_hull_meV_per_atom": 26, "cohesive_energy_eV_per_atom": 4.35, "band_gap_eV": 0.0, "states_at_fermi_level_per_eV_per_atom": 0.62, "unenhanced_sommerfeld_coefficient_mJ_per_K2_per_mol_of_atoms": 1.46, "density_g_per_cm3": 10.97, "volume_Å3_per_atom": 15.4, "magnetic_order": "none", "formation_energy_with_spin_orbit_eV_per_atom": -0.47, "band_gap_with_spin_orbit_eV": 0.0, "states_at_fermi_level_with_spin_orbit_per_eV_per_atom": 0.6, "dimensions_of_bonding": 3, "is_polar": false, "nearest_neighbours_Å": {"Pd–Al": 2.7, "Pd–Pd": 2.71, "Pd–Bi": 2.81}, "neighbours": {"Pd1": "4 Bi at 2.81 Å and 8 Pd at 2.92 Å [cuboctahedron]", "Pd2": "4 Al at 2.70 Å and 8 Pd (4 at 2.73 and 4 at 2.81 Å) [cuboctahedron]", "Pd3": "8 Pd (4 at 2.71 and 4 at 2.73 Å) and 4 Al at 2.81 Å [cuboctahedron]", "Pd4": "8 Pd (2 at 2.71, 4 at 2.81 and 2 at 2.92 Å), 2 Al at 2.75 Å and 2 Bi at 2.92 Å [cuboctahedron]", "Al": "12 Pd (4 at 2.70, 4 at 2.75 and 4 at 2.81 Å) [cuboctahedron]", "Bi": "12 Pd (4 at 2.81 and 8 at 2.92 Å) [cuboctahedron]"}, "shortest_distances_of_other_pairs_Å": {"Al–Al": 3.67, "Bi–Bi": 3.97}, "lowest_mixture_of_other_formulas": [{"formula": "Pd13Al5", "space_group": "C2/m", "share_of_atoms": 0.6, "formation_energy_eV_per_atom": -0.714, "structure_is_by_analogy": true}, {"formula": "Pd5Bi", "space_group": "C2/m", "share_of_atoms": 0.2, "formation_energy_eV_per_atom": -0.195, "structure_is_from": "Alexandria"}, {"formula": "Pd3Bi", "space_group": "Pmma", "share_of_atoms": 0.2, "formation_energy_eV_per_atom": -0.239, "structure_is_from": "the Materials Project"}], "energy_above_that_mixture_meV_per_atom": 26}, "structure": {"cell": {"a": 3.967, "c": 11.742}, "sites": [["Pd", "1a", 0, 0, 0], ["Pd", "2e", 0, 0.5, 0.5], ["Pd", "2g", 0, 0, 0.3397], ["Pd", "4i", 0, 0.5, 0.1821], ["Al", "2h", 0.5, 0.5, 0.3437], ["Bi", "1c", 0.5, 0.5, 0]], "relaxed_in": "r²SCAN", "before_relaxation": {"source": "a calculated one from the Alexandria database", "space_group": "P4/mmm", "cell": {"a": 4.005, "c": 11.85}, "sites": [["Pd", "1a", 0, 0, 0], ["Pd", "2e", 0, 0.5, 0.5], ["Pd", "2g", 0, 0, 0.3396], ["Pd", "4i", 0, 0.5, 0.182], ["Al", "2h", 0.5, 0.5, 0.3445], ["Bi", "1c", 0.5, 0.5, 0]]}}, "notes_on_the_results": {"notes": ["No lower state came from starting with parallel spins."]}, "run_times": {"relaxation_and_ground_state": ["The learned potential PET-MAD, first guess at the structure, which DFT may not use (12 atoms): 14 s on 4 vCPUs (AMD EPYC).", "Our DFT code, r²SCAN single point, 5 runs (12 atoms): from 12 s (243 k-points, light settings) to 26 s (486 k-points) on 4 vCPUs (AMD EPYC), summing to 93 s.", "Our DFT code, r²SCAN relaxation (12 atoms, 196 k-points, 6 steps): 9 s on 16 vCPUs (AMD EPYC).", "Our DFT code, r²SCAN single point with band energies (12 atoms, 256 k-points, bands at 126 k-points): 11 s on 16 vCPUs (AMD EPYC).", "Our DFT code, r²SCAN single point with density of states (12 atoms, 150 k-points, 1,200-point k-mesh for the density of states): 15 s on 16 vCPUs (AMD EPYC).", "Our DFT code, r²SCAN+SOC single point with density of states (12 atoms, 150 k-points, 1,200-point k-mesh for the density of states): 30 s on 16 vCPUs (AMD EPYC).", "Together these used 24 vCPU-minutes."]}}